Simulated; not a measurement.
{"formula": "PdAuGa2", "space_group": "C2/m", "property": "plasma frequency and Fermi velocity", "method": {"name": "r²SCAN", "program": "The DFT code and BoltzTraP2 26.3.1", "known_error": "In our tests on 28 metals, its plasma frequencies missed the measured ones by 13% in the median and were mostly too high, most of all in the magnets Fe and FeSn, at 1.7 and 2.6 times the measured."}, "notes": ["BoltzTraP2 interpolated the bands from 771 irreducible k-points. The sums over the Fermi surface are at 300 K, without spin–orbit coupling. The plasma frequency is Drude's, unscreened. All electrons are taken to have one mean free path λ, which isn't calculated. Correlations that make electrons heavier are left out."], "values": {"plasma_frequency_eV": 7.55, "rms_fermi_velocity_1e5_m_per_s": 10.3, "resistivity_times_mean_free_path_1e-16_ohm_m2": 9.47, "lowest_plasma_frequency_eV": 5.73, "highest_plasma_frequency_eV": 8.94, "resistivity_times_mean_free_path_along_best_axis_1e-16_ohm_m2": 6.95, "resistivity_times_mean_free_path_along_worst_axis_1e-16_ohm_m2": 14.9}, "structure": {"cell": {"a": 6.222, "b": 4.139, "c": 5.447, "beta": 90.6}, "sites": [["Pd", "2a", 0, 0, 0], ["Au", "2c", 0, 0, 0.5], ["Ga", "4i", 0.3669, 0, 0.2344]], "relaxed_in": "r²SCAN", "starting_structure": "a calculated one from the Alexandria database"}, "ground_state": {"method": "r²SCAN", "program": "dft", "energy_above_hull_meV_per_atom": 69, "magnetic_order": "none"}, "notes_on_the_results": {"notes": ["The plasma frequency is 8.94 eV along b, 7.62 along a and 5.73 along c, with a root mean square of 7.55. On their own k-mesh, these sums have 0.36 states per eV and atom at the Fermi level.", "The resistivity times λ is 6.95 × 10⁻¹⁶ Ω m² along b, 9.43 along a and 14.9 along c, with a harmonic mean of 9.47."]}, "run_times": {"this_property": ["r²SCAN single point with band energies, 2 runs (4 atoms, 726 k-points): 11 s (bands at 290 k-points) and 19 s (bands at 320 k-points) on 4 vCPUs (AMD EPYC).", "r²SCAN single point with band energies (4 atoms, 726 k-points, bands at 771 k-points): 8 s on 16 vCPUs (AMD EPYC).", "BoltzTraP2, band interpolation and Boltzmann transport, 2 runs (4 atoms, 4 bands): 14 s (771 irreducible k-points) and 15 s (290 irreducible k-points) on 4 vCPUs (AMD EPYC).", "Together these used 6.1 vCPU-minutes."]}}